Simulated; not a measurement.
{"formula": "Ti6Sn5", "space_group": "P6_3/mmc", "property": "a calculation that gave no result", "of": {"calculation": "the phonons' Boltzmann equation", "settings": {"functional": "r2SCAN", "temperature": 300, "grain": 100}}, "method": {"name": "the phonons' Boltzmann equation, for the crystal as relaxed in r²SCAN", "program": "dft"}, "caution": "The crystal's structure or ground state is in some doubt; see the notes after the results.", "structure": {"cell": {"a": 9.265, "c": 5.699}, "sites": [["Ti", "6g", 0.5, 0, 0], ["Ti", "6h", 0.1561, 0.3122, 0.25], ["Sn", "2a", 0, 0, 0], ["Sn", "2c", "1/3", "2/3", 0.25], ["Sn", "6h", 0.7954, 0.5908, 0.25]], "relaxed_in": "r²SCAN", "starting_structure": "a measured one from the Crystallography Open Database"}, "ground_state": {"method": "r²SCAN", "program": "dft", "energy_above_hull_meV_per_atom": 0, "magnetic_order": "antiferromagnetic", "kind_of_order_is_decided_in_this_method": false}, "notes_on_the_results": {"notes": ["The conductivity isn't settled, since in 1 of the first 2 pairs of displaced supercells the electrons settled with other magnetic moments than the crystal's at rest. The supercells have other k-points and another smearing than the ground state, which can change a metal's moments too.", "The remaining notes are on the crystal's structure and ground state.", "Learned potentials relaxed some other structures of this formula and put them higher, and DFT didn't calculate them, so one may still be lower.", "The magnetic order is undecided, since the lowest states are too close to rank with confidence. DFT often gives a metal weak moments that the real one lacks, so this one's may not be real."]}, "run_times": {"this_calculation": ["Drawing of randomly displaced supercells: 2 s on 4 vCPUs (AMD EPYC).", "r²SCAN single point, with its SCF unconverged, 6 runs (spin-polarised): from 99 min (132 atoms, 12 k-points) to 11 h (220 atoms, 2×2×2 k-mesh) on 32 vCPUs, summing to 35 h.", "r²SCAN single point, out of memory, 3 runs (spin-polarised): from 3 s (220 atoms, 2×2×2 k-mesh) to 5 s (132 atoms, 12 k-points) on 32 vCPUs, summing to 13 s.", "r²SCAN single point (132 atoms, 12 k-points, spin-polarised): 89 min on 32 vCPUs (AMD EPYC).", "Together these used 1165 vCPU-hours."]}}